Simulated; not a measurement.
{"formula": "Sc12Co5In", "space_group": "Immm", "property": "a calculation that gave no result", "of": {"calculation": "the spins' linear response", "settings": {"transition": "Curie", "functional": "r2SCAN"}}, "method": {"name": "the spins' linear response, for the crystal as relaxed in r²SCAN", "program": "dft"}, "notes": ["The remaining notes are on the crystal's structure and ground state.", "r²SCAN puts the magnetic metals Cr, Fe and Co too low in energy beside many of their compounds, so one that has been made can seem unstable, most of all where that element is among its competing phases.", "r²SCAN can give a metal moments that are too large, or that the real one lacks, and can choose the wrong order."], "caution": "The crystal's structure or ground state is in some doubt; see the notes after the results.", "structure": {"cell": {"a": 8.735, "b": 8.701, "c": 9.234}, "sites": [["Sc", "8l", 0, 0.3012, 0.3125], ["Sc", "8m", 0.1981, 0, 0.2209], ["Sc", "8n", 0.1854, 0.2809, 0], ["Co", "2a", 0, 0, 0], ["Co", "4e", 0.3718, 0, 0], ["Co", "4j", 0.5, 0, 0.3833], ["In", "2c", 0.5, 0.5, 0]], "relaxed_in": "r²SCAN", "starting_structure": "a calculated one from the Alexandria database"}, "ground_state": {"method": "r²SCAN", "program": "dft", "energy_above_hull_meV_per_atom": 6, "magnetic_order": "ferrimagnetic", "kind_of_order_is_decided_in_this_method": false}, "notes_on_the_results": {"notes": ["The calculation in r²SCAN gave no ordering temperature. The order doesn't hold on the finer mesh, since some of its spins turn over, so there are no values.", "The remaining notes are on the crystal's structure and ground state.", "The magnetic order is undecided, since the lowest states are too close to rank with confidence."]}, "run_times": {"this_calculation": ["r²SCAN single point (18 atoms, 45 k-points, spin-polarised, light settings): 27 s on 4 vCPUs (AMD EPYC).", "r²SCAN single point with exchange couplings (18 atoms, 256 k-points, spin-polarised): 57 min on 16 vCPUs (AMD EPYC).", "Together these used 15 vCPU-hours."]}}